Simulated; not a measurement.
{"formula": "HfZr2Ni4Bi2Sb2", "space_group": "I-42m", "property": "elastic stiffness", "method": {"name": "r²SCAN, from the stresses under strains of about 1% with the atoms relaxed, at 0 K", "program": "dft", "known_error": "In our tests of r²SCAN on semiconductors and insulators without moments, the bulk modulus was typically 6% from the measured one (167 crystals), and the shear modulus 4%, mostly too high (57)."}, "notes": ["The constants are the independent ones, in Voigt's notation, with x along a and y in the plane of a and b.", "The first three moduli are a polycrystal's, as Hill's means of Reuss's and Voigt's bounds, and they give the sound speeds and the Debye temperature. The hydrostatic bulk modulus is a single crystal's, in the limit of zero pressure. The minimum conductivity is Cahill's estimate of what vibrations alone would carry in the same solid fully disordered, at high temperature, and isn't the crystal's.", "An elastically stable crystal can still have unstable vibrations.", "The values leave out spin–orbit coupling."], "caution": "The crystal's structure or ground state is in some doubt; see the notes after the results.", "values": {"bulk_modulus_GPa": 113, "shear_modulus_GPa": 63.9, "young_modulus_GPa": 161, "poisson_ratio": 0.26, "elastically_stable": true, "elastic_constants_GPa": {"C11": 207, "C12": 65.3, "C13": 66.6, "C33": 202, "C44": 58.8, "C66": 63.9}, "density_g_per_cm3": 9.21, "hydrostatic_bulk_modulus_GPa": 113, "bulk_modulus_bounds_GPa": [113, 113], "shear_modulus_bounds_GPa": [63.7, 64.1], "universal_anisotropy_index": 0.03, "bulk_over_shear_modulus": 1.76, "young_moduli_along_x_y_z_GPa": [175, 175, 169], "linear_compressibilities_along_x_y_z_per_TPa": [2.94, 2.94, 3.01], "longitudinal_sound_speed_km_per_s": 4.64, "transverse_sound_speed_km_per_s": 2.64, "mean_sound_speed_km_per_s": 2.93, "debye_temperature_K": 318, "minimum_lattice_thermal_conductivity_W_per_m_K": 0.73}, "structure": {"cell": {"a": 6.143, "c": 12.02}, "sites": [["Hf", "2a", 0, 0, 0], ["Zr", "4d", 0, 0.5, 0.25], ["Ni", "8i", 0.2359, 0.2359, 0.125], ["Bi", "4e", 0, 0, 0.2683], ["Sb", "4c", 0, 0.5, 0]], "relaxed_in": "r²SCAN", "starting_structure": "a calculated one from the Open Quantum Materials Database"}, "ground_state": {"method": "r²SCAN", "program": "dft", "energy_above_hull_meV_per_atom": 14, "magnetic_order": "none"}, "notes_on_the_results": {"notes": ["The remaining notes are on the crystal's structure and ground state.", "Without spin–orbit coupling, a narrow gap in r²SCAN of a compound of Sb, Te, Hg or Tl can be too wide as well as too narrow."]}, "run_times": {"this_property": ["r²SCAN relaxation in a fixed cell for the elastic constants, 5 runs (11 atoms, 245 k-points): from 15 s (2 steps) to 50 s (4 steps) on 16 vCPUs, summing to 3.0 min."]}}